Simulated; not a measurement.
{"series": "BC*, on the clean faces of conductors", "what_changes": "the face", "about": "These values are gathered from the members' own records, and the series may have further members that aren't given here. A pair of members is compared in the methods that have both. The methods disagree on it if two put it in opposite orders, each by more than any stated margin, and it's otherwise too close to tell if one is within that margin. Signs are counted likewise. A percentage is null where the mean size is within the margin. Agreement between methods doesn't show that they're right.", "quantities": [{"quantity": "the energy of BH3(g) + CH4(g) → BC* + 3.5 H2(g), in eV", "methods_and_checks": ["Plane-wave PAW DFT. rev-vdW-DF2 made the structures and vibrations, from starts that learned potentials proposed, and r²SCAN+rVV10, optB88-vdW and RPBE are single points on those structures. optB88-vdW is close kin to rev-vdW-DF2, so their agreement shows little, and RPBE has no dispersion, so it binds large fragments too weakly. A star marks what is adsorbed. Each fragment is alone in its cell on a clean face, where a film that grows is crowded and rough. Energies are electronic, with no zero-point energy unless they say so. Against 9 binding energies of H, O and small molecules on Ru, Rh and Ir, derived from measurements, the mean absolute error was 0.33 eV (29% of the mean size) in rev-vdW-DF2, 0.49 (43%) in r²SCAN+rVV10, 0.33 (29%) in optB88-vdW and 0.29 (25%) in RPBE. In rev-vdW-DF2, all of them were too strong. RPBE's error is mostly that of NH₃ and two alkanes, which it binds too weakly or not at all. In rev-vdW-DF2, 7 differences between them of over 0.2 eV (0.61 on average) were 25% off, and 100% had the right sign. So rev-vdW-DF2 missed our pass mark (0.2 eV and 25%, with differences under 50% off and 85% right in sign). Trends between faces are barely tested. No measured case had a halogen, a precursor or a large ligand, or was on Mo or a compound. No measured case had B, Si, P, a bare cluster or a C–C scission, and the error in an energy of formation grows with each atom."], "members": [{"member": "Al₃Sc(111)", "rev-vdW-DF2": 0.75, "r²SCAN+rVV10": 0.73, "optB88-vdW": 0.72, "RPBE": 1.35}, {"member": "Al₃Ta(110)", "rev-vdW-DF2": 1.5, "r²SCAN+rVV10": 1.78, "optB88-vdW": 1.54, "RPBE": 1.99}, {"member": "Al₃Ti(110)", "rev-vdW-DF2": 0.72, "r²SCAN+rVV10": 0.95, "optB88-vdW": 0.77, "RPBE": 1.29}, {"member": "C54-TiSi₂(111)", "rev-vdW-DF2": 0.37, "r²SCAN+rVV10": 0.69, "optB88-vdW": 0.52, "RPBE": 0.99}, {"member": "CoAl(110)", "rev-vdW-DF2": 1.22, "r²SCAN+rVV10": 1.3, "optB88-vdW": 1.32, "RPBE": 1.79}, {"member": "CoSi₂(111)", "rev-vdW-DF2": 1.48, "r²SCAN+rVV10": 1.4, "optB88-vdW": 1.69, "RPBE": 1.99}, {"member": "CsCl-type RuSi(110)", "note": "It moves an atom of the slab by 1.61 Å, so it doesn't simply lie on the face as that was cut.", "rev-vdW-DF2": 1.29, "r²SCAN+rVV10": 1.54, "optB88-vdW": 1.38, "RPBE": 2.04}, {"member": "Ir(111)", "rev-vdW-DF2": 0.27, "r²SCAN+rVV10": 0.23, "optB88-vdW": 0.5, "RPBE": 0.86}, {"member": "Ir(211)", "rev-vdW-DF2": -0.65, "r²SCAN+rVV10": -0.71, "optB88-vdW": -0.41, "RPBE": -0.02}, {"member": "IrAl(110)", "rev-vdW-DF2": 1.21, "r²SCAN+rVV10": 1.28, "optB88-vdW": 1.33, "RPBE": 1.81}, {"member": "IrSi(011)", "note": "It moves an atom of the slab by 1.05 Å, so it doesn't simply lie on the face as that was cut.", "rev-vdW-DF2": 1.78, "r²SCAN+rVV10": 2.11, "optB88-vdW": 1.8, "RPBE": 2.34}, {"member": "MnP-type RhSi(011)", "rev-vdW-DF2": 1.94, "r²SCAN+rVV10": 2.05, "optB88-vdW": 1.99, "RPBE": 2.4}, {"member": "Mo(110)", "rev-vdW-DF2": -0.54, "r²SCAN+rVV10": -0.51, "optB88-vdW": -0.41, "RPBE": -0.01}, {"member": "Mo(321)", "rev-vdW-DF2": -0.88, "r²SCAN+rVV10": -0.87, "optB88-vdW": -0.69, "RPBE": -0.31}, {"member": "Mo₃Si(110)", "rev-vdW-DF2": 0.7, "r²SCAN+rVV10": 0.89, "optB88-vdW": 0.86, "RPBE": 1.32}, {"member": "NbSi₂(10-12)", "rev-vdW-DF2": 0.18, "r²SCAN+rVV10": 0.34, "optB88-vdW": 0.31, "RPBE": 0.73}, {"member": "NiAl(110)", "rev-vdW-DF2": 1.63, "r²SCAN+rVV10": 1.73, "optB88-vdW": 1.69, "RPBE": 2.22}, {"member": "NiSi(111)", "rev-vdW-DF2": 0.89, "r²SCAN+rVV10": 0.93, "optB88-vdW": 1.01, "RPBE": 1.43}, {"member": "NiSi₂(111)", "rev-vdW-DF2": 2.11, "r²SCAN+rVV10": 2.39, "optB88-vdW": 2.13, "RPBE": 2.55}, {"member": "PtSi(011)", "note": "It moves an atom of the slab by 0.95 Å, so it doesn't simply lie on the face as that was cut.", "rev-vdW-DF2": 2.3, "r²SCAN+rVV10": 2.52, "optB88-vdW": 2.34, "RPBE": 2.85}, {"member": "Rh(111)", "rev-vdW-DF2": 0.39, "r²SCAN+rVV10": 0.38, "optB88-vdW": 0.61, "RPBE": 1.01}, {"member": "Rh(211)", "rev-vdW-DF2": -0.43, "r²SCAN+rVV10": -0.51, "optB88-vdW": -0.18, "RPBE": 0.27}, {"member": "RhAl(110)", "rev-vdW-DF2": 1.54, "r²SCAN+rVV10": 1.63, "optB88-vdW": 1.64, "RPBE": 2.13}, {"member": "Ru(0001)", "rev-vdW-DF2": 0.05, "r²SCAN+rVV10": 0.07, "optB88-vdW": 0.26, "RPBE": 0.67}, {"member": "Ru(10-15)", "rev-vdW-DF2": -0.71, "r²SCAN+rVV10": -0.75, "optB88-vdW": -0.47, "RPBE": -0.03}, {"member": "RuAl(100)", "rev-vdW-DF2": 1.78, "r²SCAN+rVV10": 2.07, "optB88-vdW": 1.78, "RPBE": 2.2}, {"member": "TaSi₂(10-12)", "rev-vdW-DF2": 0.36, "r²SCAN+rVV10": 0.57, "optB88-vdW": 0.46, "RPBE": 0.91}, {"member": "tetragonal MoSi₂(112)", "rev-vdW-DF2": 0.86, "r²SCAN+rVV10": 1.03, "optB88-vdW": 0.93, "RPBE": 1.37}, {"member": "tetragonal WSi₂(112)", "rev-vdW-DF2": 0.82, "r²SCAN+rVV10": 0.95, "optB88-vdW": 0.9, "RPBE": 1.33}, {"member": "γ-TiAl(110)", "rev-vdW-DF2": 0.28, "r²SCAN+rVV10": 0.49, "optB88-vdW": 0.35, "RPBE": 0.86}, {"member": "δ-Ni₂Si(100)", "rev-vdW-DF2": 1.41, "r²SCAN+rVV10": 1.52, "optB88-vdW": 1.55, "RPBE": 2.0}, {"member": "θ-CuAl₂(001)", "rev-vdW-DF2": 0.98, "r²SCAN+rVV10": 1.12, "optB88-vdW": 0.92, "RPBE": 1.31}], "agreement": {"margin": 0.05, "all methods but RPBE": {"on_each_member's_sign": {"agree": 31, "disagree": 0, "too_close_to_tell": 1}, "on_each_pair's_order": {"agree": 453, "disagree": 13, "too_close_to_tell": 30}}, "all methods": {"on_each_member's_sign": {"agree": 27, "disagree": 1, "too_close_to_tell": 4}, "on_each_pair's_order": {"agree": 443, "disagree": 15, "too_close_to_tell": 38}}, "r²SCAN+rVV10 against rev-vdW-DF2": {"on_each_member's_sign": {"agree": 31, "disagree": 0, "too_close_to_tell": 1}, "on_each_pair's_order": {"agree": 467, "disagree": 5, "too_close_to_tell": 24}, "mean_difference": 0.117, "mean_absolute_difference_as_percent_of_the_mean_size": 13.7, "mean_absolute_difference_in_changes_between_members_as_percent_of_their_mean_size": 14.5}, "optB88-vdW against rev-vdW-DF2": {"on_each_member's_sign": {"agree": 31, "disagree": 0, "too_close_to_tell": 1}, "on_each_pair's_order": {"agree": 469, "disagree": 1, "too_close_to_tell": 26}, "mean_difference": 0.111, "mean_absolute_difference_as_percent_of_the_mean_size": 11.6, "mean_absolute_difference_in_changes_between_members_as_percent_of_their_mean_size": 9.7}, "RPBE against rev-vdW-DF2": {"on_each_member's_sign": {"agree": 27, "disagree": 1, "too_close_to_tell": 4}, "on_each_pair's_order": {"agree": 461, "disagree": 2, "too_close_to_tell": 33}, "mean_difference": 0.564, "mean_absolute_difference_as_percent_of_the_mean_size": 56.3, "mean_absolute_difference_in_changes_between_members_as_percent_of_their_mean_size": 9.0}}}]}